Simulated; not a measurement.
{"formula": "Y5NS5", "space_group": "C2/m", "property": "band gap", "method": {"name": "HSE06, without phonons or spin–orbit coupling", "program": "dft", "known_error": "In our tests HSE06 closed several narrow gaps, of up to 0.3 eV, and an optical one of 0.75 eV. A zero can also be false where the real crystal has a lower symmetry."}, "notes": ["The calculation keeps the crystal's symmetry, so it could miss a gap that needs orbitals or charges to order, or atoms to pair."], "structure": {"cell": {"a": 12.162, "b": 5.422, "c": 7.582, "beta": 108.52}, "sites": [["Y", "2a", 0, 0, 0], ["Y", "4i", 0.3451, 0, 0.6853], ["Y", "4i", 0.3513, 0, 0.1589], ["N", "2b", 0, 0.5, 0], ["S", "2d", 0, 0.5, 0.5], ["S", "4i", 0.1675, 0, 0.8343], ["S", "4i", 0.1743, 0, 0.331]], "relaxed_in": "r²SCAN", "starting_structure": "a calculated one from the Alexandria database"}, "values": {"band_gap_eV": 0.0}, "ground_state": {"method": "r²SCAN", "program": "dft", "energy_above_hull_meV_per_atom": 68, "band_gap_eV": 0.0, "magnetic_order": "none"}, "run_times": {"this_property": ["HSE06 single point with band energies (11 atoms, 75 k-points, bands at 11 k-points): 38 s on 16 vCPUs (Intel Xeon)."]}}